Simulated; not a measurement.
{"series": "On α-AlF₃(01-12) with one added AlF₃ unit, SiCl₄ hands one Cl after another to one Al atom", "what_changes": "the number that the atom has already", "about": "These values are gathered from the members' own records, and the series may have further members that aren't given here. A pair of members is compared in the methods that have both. The methods disagree on it if two put it in opposite orders, each by more than any stated margin, and it's otherwise too close to tell if one is within that margin. Signs are counted likewise. A percentage is null where the mean size is within the margin. Agreement between methods doesn't show that they're right.", "quantities": [{"quantity": "the barrier from the lowest earlier minimum on the surface to the saddle, in eV", "methods_and_checks": ["A model of a step in thermal atomic layer etching. Materials and reagents are varied systematically, so this pair needn't be a known or workable etch. A star marks what is bound to the surface. Each gas is the one written molecule, though some would condense or form dimers, as those of Al and Ga do strongly. Plane-wave PAW DFT on slabs in the DFT code, with no zero-point terms. A learned potential proposed the structures, r²SCAN+rVV10 converged them, and any other method is a single point on those. This sort missed our check against the temperatures at which chlorosilanes begin to exchange Cl for F on fluoride powders, which tests only an order. Over 14 cases, the path's highest point over the free reagent in r²SCAN+rVV10 put 16 of 22 like pairs (73%) in the measured order, where the mark was 75% and chance gives 50%. No other reagent or sort of surface was tested. Si(CH₃)₄, which doesn't react, lay above SiCl₄ on 5 of the 5 fluorides that have both values, where the mark was 5 of 6. No single step's measured barrier was found. RPBE has no dispersion term, so can put a state that dispersion binds, as it does a large adsorbed molecule, far too high. The methods' agreement is therefore also counted without it. A search with twice the effort and another seed led DFT to a highest saddle or a product over 0.1 eV lower in 8 of 28 repeated cases (by up to 1.19 eV), and to another sort of outcome in 3. On bare oxides alone, it found a lower one in 4 of 7. "], "members": [{"member": "0", "note": "F* + SiCl₄ → Cl* + SiFCl₃. Si goes to a bridging F of the same Al atom. In r²SCAN+rVV10 this path's own products lie 0.2 eV above the saddle. No path was converged up to one of its minima, so a higher saddle may lie there. Its own record lists a doubt. It counts from the gas bound at another site.", "r²SCAN+rVV10": 1.25, "HSE06-D3(BJ)": 1.29, "rev-vdW-DF2": 1.2, "RPBE": 1.33, "ωB97M-V": 1.19}, {"member": "1", "note": "No reliable value was found."}, {"member": "2", "note": "F* + SiCl₄ → Cl* + SiFCl₃. Si goes to a bridging F of the same Al atom. In r²SCAN+rVV10 this path's own products lie 0.5 eV above the saddle. No path was converged up to one of its minima, so a higher saddle may lie there. Other bonds have also changed by the path's end. The forms with several ligands are from one search alone. Its starting surface lies 0.1 eV above its lowest form. Its starting surface may be metastable. Its own record lists a doubt. It counts from the gas bound at another site.", "r²SCAN+rVV10": 0.77, "HSE06-D3(BJ)": 0.79, "rev-vdW-DF2": 0.74, "RPBE": 0.85, "ωB97M-V": 0.75}], "agreement": {"margin": 0.03, "all methods but RPBE": {"on_each_member's_sign": {"agree": 2, "disagree": 0}, "on_each_pair's_order": {"agree": 1, "disagree": 0}}, "all methods": {"on_each_member's_sign": {"agree": 2, "disagree": 0}, "on_each_pair's_order": {"agree": 1, "disagree": 0}}, "HSE06-D3(BJ) against r²SCAN+rVV10": {"on_each_member's_sign": {"agree": 2, "disagree": 0}, "on_each_pair's_order": {"agree": 1, "disagree": 0}, "mean_difference": 0.03, "mean_absolute_difference_as_percent_of_the_mean_size": 3.0, "mean_absolute_difference_in_changes_between_members_as_percent_of_their_mean_size": 4.2}, "rev-vdW-DF2 against r²SCAN+rVV10": {"on_each_member's_sign": {"agree": 2, "disagree": 0}, "on_each_pair's_order": {"agree": 1, "disagree": 0}, "mean_difference": -0.04, "mean_absolute_difference_as_percent_of_the_mean_size": 4.0, "mean_absolute_difference_in_changes_between_members_as_percent_of_their_mean_size": 4.2}, "ωB97M-V against r²SCAN+rVV10": {"on_each_member's_sign": {"agree": 2, "disagree": 0}, "on_each_pair's_order": {"agree": 1, "disagree": 0}, "mean_difference": -0.04, "mean_absolute_difference_as_percent_of_the_mean_size": 4.0, "mean_absolute_difference_in_changes_between_members_as_percent_of_their_mean_size": 8.3}, "RPBE against r²SCAN+rVV10": {"on_each_member's_sign": {"agree": 2, "disagree": 0}, "on_each_pair's_order": {"agree": 1, "disagree": 0}, "mean_difference": 0.08, "mean_absolute_difference_as_percent_of_the_mean_size": 7.9, "mean_absolute_difference_in_changes_between_members_as_percent_of_their_mean_size": 0.0}}}, {"quantity": "the saddle's energy from the gas, in eV", "methods_and_checks": ["A model of a step in thermal atomic layer etching. Materials and reagents are varied systematically, so this pair needn't be a known or workable etch. A star marks what is bound to the surface. Each gas is the one written molecule, though some would condense or form dimers, as those of Al and Ga do strongly. Plane-wave PAW DFT on slabs in the DFT code, with no zero-point terms. A learned potential proposed the structures, r²SCAN+rVV10 converged them, and any other method is a single point on those. This sort missed our check against the temperatures at which chlorosilanes begin to exchange Cl for F on fluoride powders, which tests only an order. Over 14 cases, the path's highest point over the free reagent in r²SCAN+rVV10 put 16 of 22 like pairs (73%) in the measured order, where the mark was 75% and chance gives 50%. No other reagent or sort of surface was tested. Si(CH₃)₄, which doesn't react, lay above SiCl₄ on 5 of the 5 fluorides that have both values, where the mark was 5 of 6. No single step's measured barrier was found. RPBE has no dispersion term, so can put a state that dispersion binds, as it does a large adsorbed molecule, far too high. The methods' agreement is therefore also counted without it. A search with twice the effort and another seed led DFT to a highest saddle or a product over 0.1 eV lower in 8 of 28 repeated cases (by up to 1.19 eV), and to another sort of outcome in 3. On bare oxides alone, it found a lower one in 4 of 7. "], "members": [{"member": "0", "note": "F* + SiCl₄ → Cl* + SiFCl₃. Si goes to a bridging F of the same Al atom. In r²SCAN+rVV10 this path's own products lie 0.2 eV above the saddle. No path was converged up to one of its minima, so a higher saddle may lie there. Its own record lists a doubt.", "r²SCAN+rVV10": 0.54, "HSE06-D3(BJ)": 0.62, "rev-vdW-DF2": 0.67, "RPBE": 1.78, "ωB97M-V": 0.49}, {"member": "1", "note": "F* + SiCl₄ → Cl* + SiFCl₃. Si goes to a bridging F of the same Al atom. In r²SCAN+rVV10 another proposed path, which wasn't followed, has a saddle 0.2 eV lower. Its own record lists a doubt.", "r²SCAN+rVV10": 0.59, "HSE06-D3(BJ)": 0.65, "rev-vdW-DF2": 0.69, "RPBE": 1.73, "ωB97M-V": 0.51}, {"member": "2", "note": "F* + SiCl₄ → Cl* + SiFCl₃. Si goes to a bridging F of the same Al atom. In r²SCAN+rVV10 this path's own products lie 0.5 eV above the saddle. No path was converged up to one of its minima, so a higher saddle may lie there. Other bonds have also changed by the path's end. The forms with several ligands are from one search alone. Its starting surface lies 0.1 eV above its lowest form. Its starting surface may be metastable. Its own record lists a doubt.", "r²SCAN+rVV10": 0.07, "HSE06-D3(BJ)": 0.12, "rev-vdW-DF2": 0.23, "RPBE": 1.37, "ωB97M-V": 0.05}], "agreement": {"margin": 0.03, "all methods but RPBE": {"on_each_member's_sign": {"agree": 3, "disagree": 0}, "on_each_pair's_order": {"agree": 2, "disagree": 0, "too_close_to_tell": 1}}, "all methods": {"on_each_member's_sign": {"agree": 3, "disagree": 0}, "on_each_pair's_order": {"agree": 2, "disagree": 1}}, "HSE06-D3(BJ) against r²SCAN+rVV10": {"on_each_member's_sign": {"agree": 3, "disagree": 0}, "on_each_pair's_order": {"agree": 2, "disagree": 0, "too_close_to_tell": 1}, "mean_difference": 0.0633, "mean_absolute_difference_as_percent_of_the_mean_size": 15.8, "mean_absolute_difference_in_changes_between_members_as_percent_of_their_mean_size": 5.8}, "rev-vdW-DF2 against r²SCAN+rVV10": {"on_each_member's_sign": {"agree": 3, "disagree": 0}, "on_each_pair's_order": {"agree": 2, "disagree": 0, "too_close_to_tell": 1}, "mean_difference": 0.13, "mean_absolute_difference_as_percent_of_the_mean_size": 32.5, "mean_absolute_difference_in_changes_between_members_as_percent_of_their_mean_size": 11.5}, "ωB97M-V against r²SCAN+rVV10": {"on_each_member's_sign": {"agree": 3, "disagree": 0}, "on_each_pair's_order": {"agree": 2, "disagree": 0, "too_close_to_tell": 1}, "mean_difference": -0.05, "mean_absolute_difference_as_percent_of_the_mean_size": 12.5, "mean_absolute_difference_in_changes_between_members_as_percent_of_their_mean_size": 11.5}, "RPBE against r²SCAN+rVV10": {"on_each_member's_sign": {"agree": 3, "disagree": 0}, "on_each_pair's_order": {"agree": 2, "disagree": 1}, "mean_difference": 1.23, "mean_absolute_difference_as_percent_of_the_mean_size": 306.7, "mean_absolute_difference_in_changes_between_members_as_percent_of_their_mean_size": 30.8}}}, {"quantity": "the adsorption energy, in eV", "methods_and_checks": ["A model of a step in thermal atomic layer etching. Materials and reagents are varied systematically, so this pair needn't be a known or workable etch. A star marks what is bound to the surface. Each gas is the one written molecule, though some would condense or form dimers, as those of Al and Ga do strongly. Plane-wave PAW DFT on slabs in the DFT code, with no zero-point terms. A learned potential proposed the structures, r²SCAN+rVV10 converged them, and any other method is a single point on those. This sort missed our check against the temperatures at which chlorosilanes begin to exchange Cl for F on fluoride powders, which tests only an order. Over 14 cases, the path's highest point over the free reagent in r²SCAN+rVV10 put 16 of 22 like pairs (73%) in the measured order, where the mark was 75% and chance gives 50%. No other reagent or sort of surface was tested. Si(CH₃)₄, which doesn't react, lay above SiCl₄ on 5 of the 5 fluorides that have both values, where the mark was 5 of 6. No single step's measured barrier was found. RPBE has no dispersion term, so can put a state that dispersion binds, as it does a large adsorbed molecule, far too high. The methods' agreement is therefore also counted without it. A search with twice the effort and another seed led DFT to a highest saddle or a product over 0.1 eV lower in 8 of 28 repeated cases (by up to 1.19 eV), and to another sort of outcome in 3. On bare oxides alone, it found a lower one in 4 of 7. "], "members": [{"member": "0", "note": "F* + SiCl₄ → Cl* + SiFCl₃. Its own record lists a doubt.", "r²SCAN+rVV10": -0.71, "HSE06-D3(BJ)": -0.67, "rev-vdW-DF2": -0.53, "RPBE": 0.46, "ωB97M-V": -0.7}, {"member": "1", "note": "No reliable value was found."}, {"member": "2", "note": "F* + SiCl₄ → Cl* + SiFCl₃. The forms with several ligands are from one search alone. Its starting surface lies 0.1 eV above its lowest form. Its starting surface may be metastable. Its own record lists a doubt.", "r²SCAN+rVV10": -0.69, "HSE06-D3(BJ)": -0.67, "rev-vdW-DF2": -0.52, "RPBE": 0.52, "ωB97M-V": -0.7}], "agreement": {"margin": 0.03, "all methods but RPBE": {"on_each_member's_sign": {"agree": 2, "disagree": 0}, "on_each_pair's_order": {"agree": 0, "disagree": 0, "too_close_to_tell": 1}}, "all methods": {"on_each_member's_sign": {"agree": 0, "disagree": 2}, "on_each_pair's_order": {"agree": 0, "disagree": 0, "too_close_to_tell": 1}}, "HSE06-D3(BJ) against r²SCAN+rVV10": {"on_each_member's_sign": {"agree": 2, "disagree": 0}, "on_each_pair's_order": {"agree": 0, "disagree": 0, "too_close_to_tell": 1}, "mean_difference": 0.03, "mean_absolute_difference_as_percent_of_the_mean_size": 4.3, "mean_absolute_difference_in_changes_between_members_as_percent_of_their_mean_size": null}, "rev-vdW-DF2 against r²SCAN+rVV10": {"on_each_member's_sign": {"agree": 2, "disagree": 0}, "on_each_pair's_order": {"agree": 0, "disagree": 0, "too_close_to_tell": 1}, "mean_difference": 0.175, "mean_absolute_difference_as_percent_of_the_mean_size": 25.0, "mean_absolute_difference_in_changes_between_members_as_percent_of_their_mean_size": null}, "ωB97M-V against r²SCAN+rVV10": {"on_each_member's_sign": {"agree": 2, "disagree": 0}, "on_each_pair's_order": {"agree": 0, "disagree": 0, "too_close_to_tell": 1}, "mean_difference": 0.0, "mean_absolute_difference_as_percent_of_the_mean_size": 1.4, "mean_absolute_difference_in_changes_between_members_as_percent_of_their_mean_size": null}, "RPBE against r²SCAN+rVV10": {"on_each_member's_sign": {"agree": 0, "disagree": 2}, "on_each_pair's_order": {"agree": 0, "disagree": 0, "too_close_to_tell": 1}, "mean_difference": 1.19, "mean_absolute_difference_as_percent_of_the_mean_size": 170.0, "mean_absolute_difference_in_changes_between_members_as_percent_of_their_mean_size": null}}}, {"quantity": "the reaction energy, in eV", "methods_and_checks": ["A model of a step in thermal atomic layer etching. Materials and reagents are varied systematically, so this pair needn't be a known or workable etch. A star marks what is bound to the surface. Each gas is the one written molecule, though some would condense or form dimers, as those of Al and Ga do strongly. Plane-wave PAW DFT on slabs in the DFT code, with no zero-point terms. A learned potential proposed the structures, r²SCAN+rVV10 converged them, and any other method is a single point on those. This sort missed our check against the temperatures at which chlorosilanes begin to exchange Cl for F on fluoride powders, which tests only an order. Over 14 cases, the path's highest point over the free reagent in r²SCAN+rVV10 put 16 of 22 like pairs (73%) in the measured order, where the mark was 75% and chance gives 50%. No other reagent or sort of surface was tested. Si(CH₃)₄, which doesn't react, lay above SiCl₄ on 5 of the 5 fluorides that have both values, where the mark was 5 of 6. No single step's measured barrier was found. RPBE has no dispersion term, so can put a state that dispersion binds, as it does a large adsorbed molecule, far too high. The methods' agreement is therefore also counted without it. A search with twice the effort and another seed led DFT to a highest saddle or a product over 0.1 eV lower in 8 of 28 repeated cases (by up to 1.19 eV), and to another sort of outcome in 3. On bare oxides alone, it found a lower one in 4 of 7. "], "members": [{"member": "0", "note": "F* + SiCl₄ → Cl* + SiFCl₃. The surface after is in the lowest form that was found with the ligand on that atom, and not the path's own. Its own record lists a doubt.", "r²SCAN+rVV10": -0.23, "rev-vdW-DF2": -0.16, "RPBE": -0.16, "HSE06-D3(BJ)": -0.21, "ωB97M-V": -0.24}, {"member": "1", "note": "F* + SiCl₄ → Cl* + SiFCl₃. The surface after is in the lowest form that was found with the ligand on that atom, and not the path's own. In that form the metal atom has moved by 3.6 Å, and the value includes that. Its own record lists a doubt.", "r²SCAN+rVV10": -0.08, "rev-vdW-DF2": -0.08, "RPBE": 0.07, "HSE06-D3(BJ)": -0.07, "ωB97M-V": -0.11}, {"member": "2", "note": "F* + SiCl₄ → Cl* + SiFCl₃. Its starting surface may be metastable. The surfaces before and after are each in the lowest form that was found with the ligand on that atom, and not the path's own. In that form the metal atom has moved by 4.8 Å, and the value includes that. Its own record lists a doubt.", "r²SCAN+rVV10": -0.02, "rev-vdW-DF2": 0.0, "RPBE": 0.08, "HSE06-D3(BJ)": -0.07, "ωB97M-V": -0.04}], "agreement": {"margin": 0.03, "all methods but RPBE": {"on_each_member's_sign": {"agree": 2, "disagree": 0, "too_close_to_tell": 1}, "on_each_pair's_order": {"agree": 2, "disagree": 0, "too_close_to_tell": 1}}, "all methods": {"on_each_member's_sign": {"agree": 1, "disagree": 2}, "on_each_pair's_order": {"agree": 2, "disagree": 0, "too_close_to_tell": 1}}, "rev-vdW-DF2 against r²SCAN+rVV10": {"on_each_member's_sign": {"agree": 2, "disagree": 0, "too_close_to_tell": 1}, "on_each_pair's_order": {"agree": 3, "disagree": 0}, "mean_difference": 0.03, "mean_absolute_difference_as_percent_of_the_mean_size": 27.3, "mean_absolute_difference_in_changes_between_members_as_percent_of_their_mean_size": 33.3}, "HSE06-D3(BJ) against r²SCAN+rVV10": {"on_each_member's_sign": {"agree": 2, "disagree": 0, "too_close_to_tell": 1}, "on_each_pair's_order": {"agree": 2, "disagree": 0, "too_close_to_tell": 1}, "mean_difference": -0.00667, "mean_absolute_difference_as_percent_of_the_mean_size": 24.2, "mean_absolute_difference_in_changes_between_members_as_percent_of_their_mean_size": 33.3}, "ωB97M-V against r²SCAN+rVV10": {"on_each_member's_sign": {"agree": 2, "disagree": 0, "too_close_to_tell": 1}, "on_each_pair's_order": {"agree": 3, "disagree": 0}, "mean_difference": -0.02, "mean_absolute_difference_as_percent_of_the_mean_size": 18.2, "mean_absolute_difference_in_changes_between_members_as_percent_of_their_mean_size": 9.5}, "RPBE against r²SCAN+rVV10": {"on_each_member's_sign": {"agree": 1, "disagree": 1, "too_close_to_tell": 1}, "on_each_pair's_order": {"agree": 2, "disagree": 0, "too_close_to_tell": 1}, "mean_difference": 0.107, "mean_absolute_difference_as_percent_of_the_mean_size": 97.0, "mean_absolute_difference_in_changes_between_members_as_percent_of_their_mean_size": 38.1}}}]}